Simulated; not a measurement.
{"formula": "CsAcO2", "space_group": "R-3m", "property": "spin–orbit splittings at the band edges", "method": {"name": "r²SCAN with spin–orbit coupling", "program": "dft", "known_error": "In our tests on 11 semiconductors with no atom heavier than tellurium, r²SCAN's split-off energies were typically 5% under the measured ones (in Carrier and Wei, arXiv:cond-mat/0403409), while its gaps are usually too narrow, and its spin splittings have had only one test against measurement (Sakano et al., arXiv:1205.3005)."}, "notes": ["The bands, and so the gap, were made self-consistent with spin–orbit coupling, with no atom moved.", "The crystal has an inversion, which with time reversal keeps every level twofold, so no band's spins are split.", "Coordinates of k are in the reciprocal axes of the conventional cell.", "The remaining notes are on the crystal's structure and ground state.", "The gap in r²SCAN is typically 20 to 30% too narrow, by our tests.", "With spin–orbit coupling a gap in r²SCAN is usually too narrow, so it needn't be nearer the real one than the gap without."], "structure": {"cell": {"a": 3.902, "c": 20.851}, "sites": [["Cs", "3a", 0, 0, 0], ["Ac", "3b", 0, 0, 0.5], ["O", "6c", 0, 0, 0.225]], "relaxed_in": "r²SCAN", "starting_structure": "a calculated one from the Open Quantum Materials Database"}, "values": {"r²SCAN_gap_without_the_coupling_eV": 2.85, "r²SCAN_gap_with_the_coupling_eV": 2.65, "valence_top_at": "zone-boundary point k = (0, 0.5, 1)", "conduction_bottom_at": "zone-boundary point k = (0, 0.5, 1)", "valence_spin_splitting_meV": 0, "valence_spin_splitting_coefficient_α_eV_Å": 0, "conduction_spin_splitting_meV": 0, "conduction_spin_splitting_coefficient_α_eV_Å": 0}, "ground_state": {"method": "r²SCAN", "program": "dft", "energy_above_hull_meV_per_atom": 0, "magnetic_order": "none"}, "notes_on_the_results": {"notes": ["Without the coupling, neither edge is a threefold level that lies clear of the other bands, so no split-off energy is given."]}, "run_times": {"this_property": ["r²SCAN+SOC single point with band energies (4 atoms, 108 k-points, with a search for the band edges over many further k-points): 14 s on 16 vCPUs (Intel Xeon)."]}}